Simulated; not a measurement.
{"formula": "C8H19N3O2SSn2", "space_group": "P-1", "property": "electric field gradients and quadrupole couplings", "method": {"name": "r²SCAN+rVV10", "program": "dft", "known_error": "In our tests on 74 crystals, 83 quadrupole couplings of various elements lay typically 10% from the measured ones, and within 25% four times in five, though small ones can be far off."}, "notes": ["The gradients are for atoms at rest. Vzz is the tensor's principal value of largest size. A coupling is the size of eQVzz/h, for the isotope's tabulated quadrupole moment Q (Stone, IAEA, INDC(NDS)-0833, 2021). A site's number counts its element's sites in the structure's order.", "Spin–orbit coupling is left out, which can move the gradients at and beside Sn. In our tests it moved some heavy elements' by next to nothing, and Bi's in Bi₂Se₃ by over half.", "Our tests had no ²H, and no ¹⁴N in a molecule. Where water or a CH₃, NH₃ or NH₄ group turns, a measured coupling is an average, and can be far smaller.", "The remaining notes are on the crystal's structure and ground state.", "In a crystal of molecules, the gap in r²SCAN+rVV10 was typically 35 to 45% narrower than by G₀W₀ in our tests."], "caution": "Some of these results are doubtful; see the notes after them.", "structure": {"cell": {"a": 7.402, "b": 9.032, "c": 11.692, "alpha": 72.9, "beta": 77.09, "gamma": 77.96}, "sites": [["N", "2i", 0.0996, 0.3507, 0.2584], ["N", "2i", 0.1718, 0.5003, 0.0746], ["N", "2i", 0.2046, 0.259, 0.1846], ["H", "2i", 0.0257, 0.0298, 0.8418], ["H", "2i", 0.006, 0.5961, 0.2199], ["H", "2i", 0.0985, 0.3994, 0.5328], ["H", "2i", 0.0633, 0.7246, 0.9845], ["H", "2i", 0.1508, 0.0367, 0.031], ["H", "2i", 0.1526, 0.2076, 0.6268], ["H", "2i", 0.1721, 0.8354, 0.1131], ["H", "2i", 0.194, 0.6007, 0.8902], ["H", "2i", 0.2746, 0.2616, 0.4732], ["H", "2i", 0.2481, 0.7932, 0.6972], ["H", "2i", 0.3143, 0.6835, 0.9664], ["H", "2i", 0.3155, 0.6115, 0.6582], ["H", "2i", 0.3709, 0.534, 0.4434], ["H", "2i", 0.3546, 0.1119, 0.7894], ["H", "2i", 0.4054, 0.5764, 0.2827], ["H", "2i", 0.4141, 0.7794, 0.5624], ["H", "2i", 0.3946, 0.9032, 0.8289], ["H", "2i", 0.4199, 0.0103, 0.6724], ["H", "2i", 0.4593, 0.3478, 0.6466], ["Sn", "2i", 0.0646, 0.8064, 0.522], ["Sn", "2i", 0.274, 0.9945, 0.24], ["C", "2i", 0.0824, 0.4945, 0.1902], ["C", "2i", 0.1236, 0.9552, 0.12], ["C", "2i", 0.1413, 0.2761, 0.5341], ["C", "2i", 0.1865, 0.637, 0.9723], ["C", "2i", 0.2509, 0.3488, 0.0715], ["C", "2i", 0.2888, 0.7382, 0.622], ["C", "2i", 0.4003, 0.6252, 0.359], ["C", "2i", 0.4371, 0.0087, 0.763], ["O", "2i", 0.1051, 0.0214, 0.3971], ["O", "2i", 0.2616, 0.7587, 0.3575], ["S", "2i", 0.3752, 0.2908, 0.9484]], "relaxed_in": "r²SCAN+rVV10", "starting_structure": "a measured one from the Crystallography Open Database"}, "values": {"sites": {"N1": {"Vzz_1e21_V_per_m2": -7.62, "asymmetry": 0.82, "Vzz_axis": "at 38° to its shortest bond (to C)", "isotope": "14N", "quadrupole_coupling_size_MHz": 3.77, "highest_NQR_line_MHz": 3.59}, "N2": {"Vzz_1e21_V_per_m2": -5.71, "asymmetry": 0.03, "Vzz_axis": "at 90° to its shortest bond (to C)", "isotope": "14N", "quadrupole_coupling_size_MHz": 2.82, "highest_NQR_line_MHz": 2.14}, "N3": {"Vzz_1e21_V_per_m2": 7.36, "asymmetry": 0.1, "Vzz_axis": "at 50° to its shortest bond (to C)", "isotope": "14N", "quadrupole_coupling_size_MHz": 3.64, "highest_NQR_line_MHz": 2.82}, "H1": {"Vzz_1e21_V_per_m2": 2.88, "asymmetry": 0.03, "isotope": "2H", "quadrupole_coupling_size_MHz": 0.199, "highest_NQR_line_MHz": 0.15}, "H2": {"Vzz_1e21_V_per_m2": 2.9, "asymmetry": 0.11, "isotope": "2H", "quadrupole_coupling_size_MHz": 0.201, "highest_NQR_line_MHz": 0.156}, "H3": {"Vzz_1e21_V_per_m2": 2.95, "asymmetry": 0.02, "isotope": "2H", "quadrupole_coupling_size_MHz": 0.204, "highest_NQR_line_MHz": 0.154}, "H4": {"Vzz_1e21_V_per_m2": 2.75, "asymmetry": 0.08, "isotope": "2H", "quadrupole_coupling_size_MHz": 0.19, "highest_NQR_line_MHz": 0.146}, "H5": {"Vzz_1e21_V_per_m2": 2.86, "asymmetry": 0.04, "isotope": "2H", "quadrupole_coupling_size_MHz": 0.198, "highest_NQR_line_MHz": 0.15}, "H6": {"Vzz_1e21_V_per_m2": 2.9, "asymmetry": 0.03, "isotope": "2H", "quadrupole_coupling_size_MHz": 0.2, "highest_NQR_line_MHz": 0.151}, "H7": {"Vzz_1e21_V_per_m2": 2.94, "asymmetry": 0.02, "isotope": "2H", "quadrupole_coupling_size_MHz": 0.203, "highest_NQR_line_MHz": 0.153}, "H8": {"Vzz_1e21_V_per_m2": 2.73, "asymmetry": 0.08, "isotope": "2H", "quadrupole_coupling_size_MHz": 0.189, "highest_NQR_line_MHz": 0.145}, "H9": {"Vzz_1e21_V_per_m2": 2.92, "asymmetry": 0.03, "isotope": "2H", "quadrupole_coupling_size_MHz": 0.202, "highest_NQR_line_MHz": 0.153}, "H10": {"Vzz_1e21_V_per_m2": 2.91, "asymmetry": 0.03, "isotope": "2H", "quadrupole_coupling_size_MHz": 0.201, "highest_NQR_line_MHz": 0.152}, "H11": {"Vzz_1e21_V_per_m2": 2.62, "asymmetry": 0.07, "isotope": "2H", "quadrupole_coupling_size_MHz": 0.181, "highest_NQR_line_MHz": 0.139}, "H12": {"Vzz_1e21_V_per_m2": 2.9, "asymmetry": 0.03, "isotope": "2H", "quadrupole_coupling_size_MHz": 0.201, "highest_NQR_line_MHz": 0.152}, "H13": {"Vzz_1e21_V_per_m2": 2.7, "asymmetry": 0.09, "isotope": "2H", "quadrupole_coupling_size_MHz": 0.187, "highest_NQR_line_MHz": 0.144}, "H14": {"Vzz_1e21_V_per_m2": 2.85, "asymmetry": 0.02, "isotope": "2H", "quadrupole_coupling_size_MHz": 0.197, "highest_NQR_line_MHz": 0.149}, "H15": {"Vzz_1e21_V_per_m2": 2.66, "asymmetry": 0.09, "isotope": "2H", "quadrupole_coupling_size_MHz": 0.184, "highest_NQR_line_MHz": 0.142}, "H16": {"Vzz_1e21_V_per_m2": 2.91, "asymmetry": 0.02, "isotope": "2H", "quadrupole_coupling_size_MHz": 0.201, "highest_NQR_line_MHz": 0.152}, "H17": {"Vzz_1e21_V_per_m2": 2.92, "asymmetry": 0.02, "isotope": "2H", "quadrupole_coupling_size_MHz": 0.202, "highest_NQR_line_MHz": 0.152}, "H18": {"Vzz_1e21_V_per_m2": 2.9, "asymmetry": 0.02, "isotope": "2H", "quadrupole_coupling_size_MHz": 0.201, "highest_NQR_line_MHz": 0.151}, "H19": {"Vzz_1e21_V_per_m2": 2.65, "asymmetry": 0.09, "isotope": "2H", "quadrupole_coupling_size_MHz": 0.183, "highest_NQR_line_MHz": 0.142}, "Sn1": {"Vzz_1e21_V_per_m2": -38.2, "asymmetry": 0.28}, "Sn2": {"Vzz_1e21_V_per_m2": -35.0, "asymmetry": 0.48}, "C1": {"Vzz_1e21_V_per_m2": -1.99, "asymmetry": 0.1}, "C2": {"Vzz_1e21_V_per_m2": 0.47, "asymmetry": 0.93}, "C3": {"Vzz_1e21_V_per_m2": -0.26, "asymmetry": 0.73}, "C4": {"Vzz_1e21_V_per_m2": 3.86, "asymmetry": 0.06}, "C5": {"Vzz_1e21_V_per_m2": -1.8, "asymmetry": 0.29}, "C6": {"Vzz_1e21_V_per_m2": 0.34, "asymmetry": 0.08}, "C7": {"Vzz_1e21_V_per_m2": 3.51, "asymmetry": 0.12}, "C8": {"Vzz_1e21_V_per_m2": 0.43, "asymmetry": 0.72}, "O1": {"Vzz_1e21_V_per_m2": -7.92, "asymmetry": 0.48, "isotope": "17O", "quadrupole_coupling_size_MHz": 4.9, "highest_NQR_line_MHz": 1.41}, "O2": {"Vzz_1e21_V_per_m2": 15.6, "asymmetry": 0.64, "isotope": "17O", "quadrupole_coupling_size_MHz": 9.67, "highest_NQR_line_MHz": 2.72}, "S": {"Vzz_1e21_V_per_m2": 22.1, "asymmetry": 0.46, "isotope": "33S", "quadrupole_coupling_size_MHz": 37.1, "highest_NQR_line_MHz": 19.2}}}, "ground_state": {"method": "r²SCAN+rVV10", "program": "dft", "energy_above_hull_meV_per_atom": 192, "magnetic_order": "none"}, "notes_on_the_results": {"notes": ["By Löwdin's projections, N1's p orbital along the axis of Vzz holds 1.50 electrons, and the two across it 1.14 each on average; N2's p orbital along the axis of Vzz holds 1.48 electrons, and the two across it 1.19 each on average; N3's p orbital along the axis of Vzz holds 1.03 electrons, and the two across it 1.42 each on average. These counts move charge from anions to cations, so they compare only between sites with like neighbours, and to about 0.03 electron. In our tests such counts followed large changes of a gradient, but not always those of about 10%.", "Where the asymmetry is near 1, Vzz's sign and axis say little."]}, "run_times": {"this_property": ["r²SCAN+rVV10 single point with electric field gradients (70 atoms, 60 k-points): 30 s on 16 vCPUs (AMD EPYC).", "r²SCAN+rVV10 single point (70 atoms, 60 k-points): 81 s on 16 vCPUs (Intel Xeon).", "Together these used 30 vCPU-minutes."]}}